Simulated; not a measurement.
{"formula": "Tl4As", "space_group": "P4/nbm", "property": "plasma frequency and Fermi velocity", "method": {"name": "r²SCAN+rVV10", "program": "The DFT code and BoltzTraP2 26.3.1", "known_error": "In our tests on 28 metals, its plasma frequencies missed the measured ones by 13% in the median and were mostly too high, most of all in the magnets Fe and FeSn, at 1.7 and 2.6 times the measured."}, "notes": ["BoltzTraP2 interpolated the bands from 1414 irreducible k-points. The sums over the Fermi surface are at 300 K, without spin–orbit coupling. The plasma frequency is Drude's, unscreened. All electrons are taken to have one mean free path λ, which isn't calculated. Correlations that make electrons heavier are left out."], "structure": {"origin_choice": 2, "cell": {"a": 6.733, "c": 6.529}, "sites": [["Tl", "8m", 0.0746, 0.9254, 0.2702], ["As", "2a", 0.25, 0.25, 0]], "relaxed_in": "r²SCAN+rVV10", "starting_structure": "a calculated one from the Alexandria database"}, "values": {"plasma_frequency_eV": 3.7, "rms_fermi_velocity_1e5_m_per_s": 6.46, "resistivity_times_mean_free_path_1e-16_ohm_m2": 25.0, "lowest_plasma_frequency_eV": 3.03, "highest_plasma_frequency_eV": 4.0, "resistivity_times_mean_free_path_along_best_axis_1e-16_ohm_m2": 21.9, "resistivity_times_mean_free_path_along_worst_axis_1e-16_ohm_m2": 35.0}, "ground_state": {"method": "r²SCAN+rVV10", "program": "dft", "energy_above_hull_meV_per_atom": 27, "magnetic_order": "none"}, "notes_on_the_results": {"notes": ["The plasma frequency is 4.00 eV in the ab plane and 3.03 along c, with a root mean square of 3.70. On their own k-mesh, these sums have 0.37 states per eV and atom at the Fermi level.", "The resistivity times λ is 21.9 × 10⁻¹⁶ Ω m² in the ab plane and 35.0 along c, with a harmonic mean of 25.0.", "The remaining notes are on the crystal's structure and ground state.", "The crystal's relaxation began in space group P2/c with 10 atoms in the primitive cell, and ended within 0.03 Å of the higher symmetry of space group P4/nbm."]}, "run_times": {"this_property": ["r²SCAN+rVV10 single point with band energies, 7 runs (10 atoms, 150 k-points): from 10 s (bands at 200 k-points) to 80 s (bands at 1,414 k-points) on 16 vCPUs (Intel Xeon), summing to 3.1 min.", "BoltzTraP2, band interpolation and Boltzmann transport, 4 runs (10 atoms): from 5 s (5 bands, 78 irreducible k-points) to 18 s (6 bands, 1,414 irreducible k-points) on 4 vCPUs (AMD EPYC), summing to 38 s.", "Together these used 52 vCPU-minutes."]}}